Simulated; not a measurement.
{"formula": "C16H16N2O5S", "space_group": "P-1", "property": "orbital make-up of the electronic states", "method": {"name": "r²SCAN+rVV10, with Löwdin's projections of the states", "program": "our DFT code", "known_error": "In our tests on 61 crystals, our DFT code and VASP agreed within 0.05 eV on a centre and 1 point on a share nine times in ten, but another choice of orbitals often changes a share by 10 to 60% of itself, and typically moves a centre by 0.1 eV, or by 0.3 for an early metal's d and 0.7 for a metal's p."}, "notes": ["Our DFT code projects the states on free atoms' orbitals, made orthogonal by Löwdin's method, and our own script averages over energy, so counts and shares are approximate.", "A shell's centre is the mean energy of the middle 80% of its filled states, over all its element's atoms, and its marks are the means around their 10% and 90% points. Its count includes its share of the bonds, so a formally empty shell has one too.", "Energies are from the valence-band top, and states are counted down to −12 eV. A shell may have gaps between its marks, so its centre is a mean and needn't be a level. Weight in a distant band can pull a mark far out, and the centre too.", "The shares of the highest filled and the lowest empty state are means over any states that are degenerate with them. Those within 0.3 eV can differ, since a flatter band nearby can outweigh that state.", "The rest of the states lies in shells that aren't named, such as most elements' outer s, or in no orbital, as between the atoms.", "The remaining notes are on the crystal's structure and ground state.", "In a crystal of molecules, the gap in r²SCAN+rVV10 was typically 35 to 45% narrower than by G₀W₀ in our tests."], "caution": "Some of these results are doubtful; see the notes after them.", "structure": {"cell": {"a": 6.992, "b": 7.418, "c": 15.304, "alpha": 85.02, "beta": 86.31, "gamma": 71.02}, "sites": [["C", "2i", 0.0279, 0.2092, 0.3372], ["C", "2i", 0.1029, 0.2439, 0.4869], ["C", "2i", 0.1356, 0.1227, 0.4186], ["C", "2i", 0.1837, 0.1821, 0.5683], ["C", "2i", 0.1968, 0.5179, 0.893], ["C", "2i", 0.2126, 0.2036, 0.9511], ["C", "2i", 0.243, 0.3731, 0.9687], ["C", "2i", 0.2419, 0.0492, 0.0119], ["C", "2i", 0.2565, 0.9305, 0.4342], ["C", "2i", 0.303, 0.992, 0.5826], ["C", "2i", 0.3097, 0.3908, 0.0499], ["C", "2i", 0.3094, 0.0684, 0.0932], ["C", "2i", 0.3387, 0.8675, 0.5165], ["C", "2i", 0.3442, 0.2357, 0.1117], ["C", "2i", 0.4034, 0.6155, 0.3835], ["C", "2i", 0.4068, 0.5184, 0.3006], ["H", "2i", 0.0054, 0.3888, 0.4729], ["H", "2i", 0.0529, 0.842, 0.7813], ["H", "2i", 0.1046, 0.9587, 0.2776], ["H", "2i", 0.1137, 0.5164, 0.7599], ["H", "2i", 0.153, 0.2797, 0.6201], ["H", "2i", 0.2173, 0.9187, 0.9966], ["H", "2i", 0.2562, 0.5167, 0.2871], ["H", "2i", 0.3326, 0.5226, 0.0643], ["H", "2i", 0.337, 0.9507, 0.1428], ["H", "2i", 0.3297, 0.5551, 0.4384], ["H", "2i", 0.3678, 0.9416, 0.6461], ["H", "2i", 0.4004, 0.2435, 0.1751], ["H", "2i", 0.4328, 0.7209, 0.5287], ["H", "2i", 0.4624, 0.592, 0.2449], ["H", "2i", 0.4434, 0.3964, 0.599], ["H", "2i", 0.5094, 0.3717, 0.3076], ["O", "2i", 0.0658, 0.7855, 0.1607], ["O", "2i", 0.0693, 0.6151, 0.6684], ["O", "2i", 0.2057, 0.6802, 0.8903], ["O", "2i", 0.2886, 0.814, 0.3676], ["O", "2i", 0.2899, 0.0956, 0.7876], ["N", "2i", 0.0321, 0.1007, 0.2718], ["N", "2i", 0.1411, 0.4423, 0.8238], ["S", "2i", 0.1379, 0.22, 0.8426]], "relaxed_in": "r²SCAN+rVV10", "starting_structure": "a measured one from the Crystallography Open Database"}, "values": {"filled_shells": {"C 2p": {"electrons_per_atom": 2.7, "centre_eV": -5.05, "lower_mark_eV": -9.6, "upper_mark_eV": -1.4}, "H 1s": {"electrons_per_atom": 0.7, "centre_eV": -6.0, "lower_mark_eV": -10.3, "upper_mark_eV": -3.0}, "O 2p": {"electrons_per_atom": 4.6, "centre_eV": -3.9, "lower_mark_eV": -7.7, "upper_mark_eV": -1.3}, "N 2p": {"electrons_per_atom": 3.9, "centre_eV": -5.5, "lower_mark_eV": -10.2, "upper_mark_eV": -1.3}, "S 3p": {"electrons_per_atom": 1.5, "centre_eV": -7.67, "lower_mark_eV": -10.6, "upper_mark_eV": -4.8}}, "shares_within_0.3_eV_of_the_valence_band_top_percent": {"C 2p": 73, "O 2p": 21, "N 2p": 3, "H 1s": 2, "the rest": 1}, "shares_within_0.3_eV_of_the_conduction_band_bottom_percent": {"C 2p": 74, "O 2p": 16, "N 2p": 4, "S 3p": 2, "the rest": 4}, "shares_of_the_highest_filled_state_percent": {"C 2p": 78, "O 2p": 18, "H 1s": 2, "N 2p": 1, "the rest": 1}, "shares_of_the_lowest_empty_state_percent": {"C 2p": 76, "O 2p": 15, "N 2p": 3, "S 3p": 2, "the rest": 4}}, "ground_state": {"method": "r²SCAN+rVV10", "program": "our DFT code", "energy_above_hull_meV_per_atom": 214, "magnetic_order": "none"}, "notes_on_the_results": {"notes": ["What a shell has below the lowest energy that is counted, as in the 2s bands of N, O and F, is left out, so its count can be short. That limit may run through a band here, so the marks and centres of H 1s, N 2p and S 3p may depend on it."]}, "run_times": {"this_property": ["Our DFT code, r²SCAN+rVV10 single point with density of states (80 atoms, 48 k-points, 288-point k-mesh for the density of states): 4.8 min on 16 vCPUs (Intel Xeon)."]}}